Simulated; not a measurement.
{"material": "amorphous Pr₀.₇Ba₀.₃O₀.₈₂N₀.₃₅ on GaN", "family": "amorphous insulators on GaN and silicon carbide", "design": {"channel": "GaN", "host": "Pr", "guest": "Ba", "share": 0.3, "nitrogen": 0.3}, "what": "one periodic stack of amorphous Pr₀.₇Ba₀.₃O₀.₈₂N₀.₃₅ and GaN(0001), with two interfaces", "formula": "Ba14Ga120Pr33H18N139O44", "method": "Quenched from the melt with the learned potential PET-MAD, and partly relaxed in r²SCAN (our DFT code) with the channel's inner planes held. The barriers use this stack's line-up, HSE06 edges for the channel, and dielectric-dependent PBE0 edges for the vibrating glass. The channel is two mirrored halves, whose backs are capped with hydrogen and face each other across a gap.", "check_against_measurements": {"summary": "Barriers for holes were compared with 18 photoemission values from three groups, mostly of simple oxides on GaN. A change of insulator within one group's values was 0.63 eV off, against 1.03 eV for predicting no change, but among the metal oxides alone it was hardly better than predicting no change. Barriers for electrons failed the same check (1.6 eV off, no better than no change), and oxynitrides, the interface's own dipole and the other properties are unchecked.", "properties": {"barrier for holes": {"bar": "missed, with an error in a change of 0.63 eV, where 0.5 was allowed and predicting no change gives 1.03", "least_change_taken_as_resolved": "0.65 eV"}}, "failed": {"barrier for electrons": "an error in a change of 1.63 eV, against a bar of 0.50 and 1.60 for predicting no change"}}, "known_limit": "Against 12 measured cases on GaN and SiC, ten of this method's conduction edges were within about 0.8 eV, as often high as low. MgO's was about 3 eV too low, and that of an oxide of Al and Ti 1.5 eV too high. So a change in the barrier for electrons between insulators was no better than predicting none. Where our DFT code holds a lanthanide's 4f shell in the core, it uses pslibrary's PAW files with an added f projector. That projector was set by agreement with VASP, so a repeat in VASP isn't wholly independent.", "caveats": ["The learned potential treated Pr as La. DFT has Pr with its 4f shell in the core, so the edges leave out any 4f levels.", "By our own rule, a cell is partly crystallised if its cations' strongest Bragg peak is over half a perfect crystal's. Glassy ones have 0.15 to 0.4 of it, and some lie between.", "The hybrid's gaps of these glasses can miss those of real films by about 2 eV either way. Silica's is 9.9 eV against a measured 8.9 (Afanas'ev and Stesmans, 2000), and MgO's barriers on GaN are 2.3 eV for holes and 0.1 for electrons, against a measured 1.2 and 2.8 (Supardan and colleagues, 2019)."], "quench_ps": 13.8, "partly_crystallised": false, "strongest_bragg_peak_of_the_cations": 0.482, "barriers_ev": {"electrons": -0.168, "holes": -0.49}, "r2scan_gap_at_one_k_point_ev": 1.648, "largest_force_left_ev_angstrom": 0.135, "structure_from_learned_potential": {"lattice_angstrom": [[9.567, 5.524, 0.0], [-9.567, 5.524, 0.0], [0.0, 0.0, 53.341]], "sites_fractional": [["Ga", 0.0113, 0.5271, 0.5273], ["Ga", 0.146, 0.8164, 0.5272], ["Ga", 0.0091, 0.9966, 0.527], ["Ga", 0.1634, 0.3474, 0.5299], ["Ga", 0.3426, 0.6796, 0.5282], ["Ga", 0.3351, 0.1849, 0.5273], ["Ga", 0.4877, 0.4726, 0.5258], ["Ga", 0.6712, 0.8249, 0.5258], ["Ga", 0.4927, 0.0077, 0.5282], ["Ga", 0.6773, 0.3367, 0.5252], ["Ga", 0.8311, 0.6595, 0.5158], ["Ga", 0.8344, 0.1647, 0.5283], ["N", 0.1813, 0.6743, 0.5126], ["N", 0.3186, 0.9999, 0.5166], ["N", 0.1638, 0.1765, 0.5154], ["N", 0.3366, 0.5069, 0.5159], ["N", 0.5093, 0.8428, 0.5158], ["N", 0.5089, 0.3266, 0.5113], ["N", 0.6572, 0.6518, 0.514], ["N", 0.8383, 0.9978, 0.5155], ["N", 0.6682, 0.1641, 0.515], ["N", 0.839, 0.4983, 0.5114], ["N", 0.9954, 0.8306, 0.5115], ["N", 0.9953, 0.3425, 0.5163], ["Ga", 0.1687, 0.6673, 0.4769], ["Ga", 0.3313, 0.0004, 0.4787], ["Ga", 0.1667, 0.1689, 0.4783], ["Ga", 0.3325, 0.501, 0.4783], ["Ga", 0.5002, 0.8348, 0.4783], ["Ga", 0.5009, 0.3321, 0.4761], ["Ga", 0.6625, 0.6649, 0.4762], ["Ga", 0.8347, 0.0007, 0.4781], ["Ga", 0.6668, 0.1654, 0.478], ["Ga", 0.8339, 0.4962, 0.4754], ["Ga", 0.0028, 0.8363, 0.4755], ["Ga", 0.9994, 0.3345, 0.4788], ["N", 0.0, 0.5, 0.4653], ["N", 0.1667, 0.8333, 0.4653], ["N", 0.0, 0.0, 0.4653], ["N", 0.1667, 0.3333, 0.4653], ["N", 0.3333, 0.6667, 0.4653], ["N", 0.3333, 0.1667, 0.4653], ["N", 0.5, 0.5, 0.4653], ["N", 0.6667, 0.8333, 0.4653], ["N", 0.5, 0.0, 0.4653], ["N", 0.6667, 0.3333, 0.4653], ["N", 0.8333, 0.6667, 0.4653], ["N", 0.8333, 0.1667, 0.4653], ["Ga", 0.0, 0.5, 0.4286], ["Ga", 0.1667, 0.8333, 0.4286], ["Ga", 0.0, 0.0, 0.4286], ["Ga", 0.1667, 0.3333, 0.4286], ["Ga", 0.3333, 0.6667, 0.4286], ["Ga", 0.3333, 0.1667, 0.4286], ["Ga", 0.5, 0.5, 0.4286], ["Ga", 0.6667, 0.8333, 0.4286], ["Ga", 0.5, 0.0, 0.4286], ["Ga", 0.6667, 0.3333, 0.4286], ["Ga", 0.8333, 0.6667, 0.4286], ["Ga", 0.8333, 0.1667, 0.4286], ["N", 0.1667, 0.6667, 0.4166], ["N", 0.3333, 1.0, 0.4166], ["N", 0.1667, 0.1667, 0.4166], ["N", 0.3333, 0.5, 0.4166], ["N", 0.5, 0.8333, 0.4166], ["N", 0.5, 0.3333, 0.4166], ["N", 0.6667, 0.6667, 0.4166], ["N", 0.8333, 1.0, 0.4166], ["N", 0.6667, 0.1667, 0.4166], ["N", 0.8333, 0.5, 0.4166], ["N", 0.0, 0.8333, 0.4166], ["N", 1.0, 0.3333, 0.4166], ["Ga", 0.1667, 0.6667, 0.3799], ["Ga", 0.3333, 1.0, 0.3799], ["Ga", 0.1667, 0.1667, 0.3799], ["Ga", 0.3333, 0.5, 0.3799], ["Ga", 0.5, 0.8333, 0.3799], ["Ga", 0.5, 0.3333, 0.3799], ["Ga", 0.6667, 0.6667, 0.3799], ["Ga", 0.8333, 1.0, 0.3799], ["Ga", 0.6667, 0.1667, 0.3799], ["Ga", 0.8333, 0.5, 0.3799], ["Ga", 0.0, 0.8333, 0.3799], ["Ga", 1.0, 0.3333, 0.3799], ["N", 0.0, 0.5, 0.3679], ["N", 0.1667, 0.8333, 0.3679], ["N", 0.0, 0.0, 0.3679], ["N", 0.1667, 0.3333, 0.3679], ["N", 0.3333, 0.6667, 0.3679], ["N", 0.3333, 0.1667, 0.3679], ["N", 0.5, 0.5, 0.3679], ["N", 0.6667, 0.8333, 0.3679], ["N", 0.5, 0.0, 0.3679], ["N", 0.6667, 0.3333, 0.3679], ["N", 0.8333, 0.6667, 0.3679], ["N", 0.8333, 0.1667, 0.3679], ["Ga", 0.0, 0.5, 0.3312], ["Ga", 0.1667, 0.8333, 0.3312], ["Ga", 0.0, 0.0, 0.3312], ["Ga", 0.1667, 0.3333, 0.3312], ["Ga", 0.3333, 0.6667, 0.3312], ["Ga", 0.3333, 0.1667, 0.3312], ["Ga", 0.5, 0.5, 0.3312], ["Ga", 0.6667, 0.8333, 0.3312], ["Ga", 0.5, 0.0, 0.3312], ["Ga", 0.6667, 0.3333, 0.3312], ["Ga", 0.8333, 0.6667, 0.3312], ["Ga", 0.8333, 0.1667, 0.3312], ["N", 0.1667, 0.6667, 0.3192], ["N", 0.3333, 1.0, 0.3192], ["N", 0.1667, 0.1667, 0.3192], ["N", 0.3333, 0.5, 0.3192], ["N", 0.5, 0.8333, 0.3192], ["N", 0.5, 0.3333, 0.3192], ["N", 0.6667, 0.6667, 0.3192], ["N", 0.8333, 1.0, 0.3192], ["N", 0.6667, 0.1667, 0.3192], ["N", 0.8333, 0.5, 0.3192], ["N", 0.0, 0.8333, 0.3192], ["N", 1.0, 0.3333, 0.3192], ["H", 0.3333, 1.0, 0.3001], ["H", 0.1667, 0.1667, 0.3001], ["H", 0.3333, 0.5, 0.3001], ["H", 0.5, 0.8333, 0.3001], ["H", 0.6667, 0.6667, 0.3001], ["H", 0.6667, 0.1667, 0.3001], ["H", 0.8333, 0.5, 0.3001], ["H", 0.0, 0.8333, 0.3001], ["H", 1.0, 0.3333, 0.3001], ["Ga", 0.014, 0.5006, 0.9981], ["Ga", 0.1485, 0.8275, 0.996], ["Ga", 0.9977, 0.019, 0.0018], ["Ga", 0.1478, 0.3199, 0.9988], ["Ga", 0.3409, 0.6867, 0.9979], ["Ga", 0.3386, 0.1652, 0.0063], ["Ga", 0.4843, 0.4989, 0.9944], ["Ga", 0.6754, 0.8324, 0.9997], ["Ga", 0.4909, 0.973, 0.9966], ["Ga", 0.6773, 0.3336, 0.9957], ["Ga", 0.8339, 0.671, 0.0052], ["Ga", 0.8482, 0.1622, 0.0019], ["N", 0.1682, 0.6748, 0.0111], ["N", 0.3306, 0.9921, 0.0094], ["N", 0.176, 0.1708, 0.0135], ["N", 0.3199, 0.4999, 0.0095], ["N", 0.5104, 0.8299, 0.0137], ["N", 0.5072, 0.3361, 0.0088], ["N", 0.6584, 0.6563, 0.0109], ["N", 0.8279, 0.9939, 0.0154], ["N", 0.6655, 0.1574, 0.0072], ["N", 0.84, 0.5029, 0.0099], ["N", 0.9964, 0.8446, 0.0124], ["N", 0.9972, 0.3368, 0.0145], ["Ga", 0.1672, 0.6672, 0.0477], ["Ga", 0.3328, 0.996, 0.0483], ["Ga", 0.1666, 0.1678, 0.05], ["Ga", 0.3309, 0.5006, 0.047], ["Ga", 0.5012, 0.8325, 0.0492], ["Ga", 0.5037, 0.3373, 0.048], ["Ga", 0.6636, 0.6657, 0.0485], ["Ga", 0.8318, 0.9986, 0.0505], ["Ga", 0.6662, 0.1645, 0.047], ["Ga", 0.8351, 0.4988, 0.0482], ["Ga", 0.0016, 0.8361, 0.0491], ["Ga", 0.0004, 0.3346, 0.0498], ["N", 0.0, 0.5, 0.0607], ["N", 0.1667, 0.8333, 0.0607], ["N", 0.0, 0.0, 0.0607], ["N", 0.1667, 0.3333, 0.0607], ["N", 0.3333, 0.6667, 0.0607], ["N", 0.3333, 0.1667, 0.0607], ["N", 0.5, 0.5, 0.0607], ["N", 0.6667, 0.8333, 0.0607], ["N", 0.5, 0.0, 0.0607], ["N", 0.6667, 0.3333, 0.0607], ["N", 0.8333, 0.6667, 0.0607], ["N", 0.8333, 0.1667, 0.0607], ["Ga", 0.0, 0.5, 0.0974], ["Ga", 0.1667, 0.8333, 0.0974], ["Ga", 0.0, 0.0, 0.0974], ["Ga", 0.1667, 0.3333, 0.0974], ["Ga", 0.3333, 0.6667, 0.0974], ["Ga", 0.3333, 0.1667, 0.0974], ["Ga", 0.5, 0.5, 0.0974], ["Ga", 0.6667, 0.8333, 0.0974], ["Ga", 0.5, 0.0, 0.0974], ["Ga", 0.6667, 0.3333, 0.0974], ["Ga", 0.8333, 0.6667, 0.0974], ["Ga", 0.8333, 0.1667, 0.0974], ["N", 0.1667, 0.6667, 0.1094], ["N", 0.3333, 1.0, 0.1094], ["N", 0.1667, 0.1667, 0.1094], ["N", 0.3333, 0.5, 0.1094], ["N", 0.5, 0.8333, 0.1094], ["N", 0.5, 0.3333, 0.1094], ["N", 0.6667, 0.6667, 0.1094], ["N", 0.8333, 1.0, 0.1094], ["N", 0.6667, 0.1667, 0.1094], ["N", 0.8333, 0.5, 0.1094], ["N", 0.0, 0.8333, 0.1094], ["N", 1.0, 0.3333, 0.1094], ["Ga", 0.1667, 0.6667, 0.1461], ["Ga", 0.3333, 1.0, 0.1461], ["Ga", 0.1667, 0.1667, 0.1461], ["Ga", 0.3333, 0.5, 0.1461], ["Ga", 0.5, 0.8333, 0.1461], ["Ga", 0.5, 0.3333, 0.1461], ["Ga", 0.6667, 0.6667, 0.1461], ["Ga", 0.8333, 1.0, 0.1461], ["Ga", 0.6667, 0.1667, 0.1461], ["Ga", 0.8333, 0.5, 0.1461], ["Ga", 0.0, 0.8333, 0.1461], ["Ga", 1.0, 0.3333, 0.1461], ["N", 0.0, 0.5, 0.1581], ["N", 0.1667, 0.8333, 0.1581], ["N", 0.0, 0.0, 0.1581], ["N", 0.1667, 0.3333, 0.1581], ["N", 0.3333, 0.6667, 0.1581], ["N", 0.3333, 0.1667, 0.1581], ["N", 0.5, 0.5, 0.1581], ["N", 0.6667, 0.8333, 0.1581], ["N", 0.5, 0.0, 0.1581], ["N", 0.6667, 0.3333, 0.1581], ["N", 0.8333, 0.6667, 0.1581], ["N", 0.8333, 0.1667, 0.1581], ["Ga", 0.0, 0.5, 0.1948], ["Ga", 0.1667, 0.8333, 0.1948], ["Ga", 0.0, 0.0, 0.1948], ["Ga", 0.1667, 0.3333, 0.1948], ["Ga", 0.3333, 0.6667, 0.1948], ["Ga", 0.3333, 0.1667, 0.1948], ["Ga", 0.5, 0.5, 0.1948], ["Ga", 0.6667, 0.8333, 0.1948], ["Ga", 0.5, 0.0, 0.1948], ["Ga", 0.6667, 0.3333, 0.1948], ["Ga", 0.8333, 0.6667, 0.1948], ["Ga", 0.8333, 0.1667, 0.1948], ["N", 0.1667, 0.6667, 0.2068], ["N", 0.3333, 1.0, 0.2068], ["N", 0.1667, 0.1667, 0.2068], ["N", 0.3333, 0.5, 0.2068], ["N", 0.5, 0.8333, 0.2068], ["N", 0.5, 0.3333, 0.2068], ["N", 0.6667, 0.6667, 0.2068], ["N", 0.8333, 1.0, 0.2068], ["N", 0.6667, 0.1667, 0.2068], ["N", 0.8333, 0.5, 0.2068], ["N", 0.0, 0.8333, 0.2068], ["N", 1.0, 0.3333, 0.2068], ["H", 0.3333, 1.0, 0.2259], ["H", 0.1667, 0.1667, 0.2259], ["H", 0.3333, 0.5, 0.2259], ["H", 0.5, 0.8333, 0.2259], ["H", 0.6667, 0.6667, 0.2259], ["H", 0.6667, 0.1667, 0.2259], ["H", 0.8333, 0.5, 0.2259], ["H", 0.0, 0.8333, 0.2259], ["H", 1.0, 0.3333, 0.2259], ["Pr", 0.5046, 0.2621, 0.706], ["Ba", 0.9338, 0.4122, 0.8203], ["N", 0.1071, 0.3389, 0.8008], ["N", 0.4075, 0.8286, 0.9676], ["Pr", 0.5924, 0.5713, 0.8852], ["O", 0.7148, 0.3747, 0.559], ["Pr", 0.6414, 0.9534, 0.8246], ["O", 0.0673, 0.7765, 0.7325], ["O", 0.4038, 0.4604, 0.622], ["O", 0.862, 0.3544, 0.9041], ["Ba", 0.5143, 0.2797, 0.8246], ["O", 0.9783, 0.4108, 0.7423], ["N", 0.0442, 0.9582, 0.561], ["Pr", 0.7238, 0.2109, 0.7538], ["O", 0.8095, 0.6437, 0.9063], ["Pr", 0.8896, 0.2586, 0.9442], ["O", 0.7222, 0.1215, 0.6694], ["N", 0.0377, 0.6684, 0.5553], ["O", 0.1219, 0.5391, 0.8623], ["Pr", 0.8238, 0.9366, 0.7667], ["Pr", 0.8702, 0.7448, 0.5735], ["O", 0.8487, 0.0988, 0.7328], ["Pr", 0.0395, 0.3222, 0.8813], ["Pr", 0.07, 0.0872, 0.7039], ["Ba", 0.8328, 0.9851, 0.6446], ["O", 0.7884, 0.7052, 0.7665], ["Pr", 0.7604, 0.6888, 0.82], ["Ba", 0.2715, 0.8813, 0.7042], ["O", 0.6776, 0.2998, 0.6157], ["N", 0.039, 0.4769, 0.9631], ["O", 0.0586, 0.146, 0.6228], ["O", 0.7914, 0.0265, 0.9158], ["Pr", 0.5065, 0.2342, 0.5816], ["Pr", 0.1035, 0.3097, 0.7585], ["O", 0.8329, 0.9094, 0.6896], ["N", 0.5092, 0.2878, 0.8756], ["O", 0.5379, 0.5111, 0.8081], ["O", 0.7374, 0.8553, 0.9667], ["Ba", 0.2301, 0.994, 0.7644], ["O", 0.1906, 0.8561, 0.8711], ["O", 0.4748, 0.9456, 0.9059], ["O", 0.4223, 0.7513, 0.689], ["N", 0.4433, 0.6376, 0.9056], ["O", 0.833, 0.1392, 0.5643], ["Ba", 0.5699, 0.4755, 0.7619], ["Ba", 0.8147, 0.6769, 0.7074], ["O", 0.7512, 0.3868, 0.7842], ["Pr", 0.262, 0.5216, 0.9408], ["O", 0.8445, 0.9284, 0.8111], ["Ba", 0.9062, 0.3741, 0.6939], ["Pr", 0.6175, 0.9373, 0.5783], ["Pr", 0.6442, 0.1751, 0.8885], ["O", 0.6842, 0.7865, 0.5604], ["O", 0.7102, 0.3525, 0.9609], ["Pr", 0.9852, 0.6379, 0.881], ["Pr", 0.3712, 0.5067, 0.5787], ["O", 0.7272, 0.4006, 0.7237], ["Pr", 0.082, 0.1261, 0.8184], ["Ba", 0.3796, 0.6797, 0.6415], ["N", 0.6698, 0.7535, 0.8551], ["Pr", 0.1918, 0.826, 0.8267], ["N", 0.1471, 0.3767, 0.5652], ["Ba", 0.3355, 0.5769, 0.8039], ["Ba", 0.9969, 0.9962, 0.9405], ["O", 0.8727, 0.7493, 0.6165], ["Pr", 0.2578, 0.8482, 0.5836], ["Pr", 0.5858, 0.8335, 0.9363], ["O", 0.1434, 0.9932, 0.67], ["O", 0.5426, 0.5061, 0.7044], ["Pr", 0.9561, 0.5923, 0.761], ["N", 0.3986, 0.3365, 0.5554], ["N", 0.7621, 0.1299, 0.8554], ["O", 0.6812, 0.0259, 0.7833], ["O", 0.2776, 0.1339, 0.7236], ["N", 0.0703, 0.1301, 0.8653], ["N", 0.1801, 0.3068, 0.6837], ["Pr", 0.0517, 0.7911, 0.6439], ["O", 0.9048, 0.604, 0.6678], ["O", 0.401, 0.814, 0.8341], ["Pr", 0.3523, 0.5189, 0.7073], ["O", 0.3692, 0.7147, 0.5642], ["O", 0.488, 0.2543, 0.6619], ["N", 0.5376, 0.0743, 0.7232], ["O", 0.1975, 0.7305, 0.6223], ["Pr", 0.2779, 0.8891, 0.9367], ["Pr", 0.6497, 0.9659, 0.7027], ["N", 0.2592, 0.0614, 0.8164], ["N", 0.4366, 0.4921, 0.9604], ["Pr", 0.5481, 0.107, 0.6398], ["O", 0.3344, 0.4863, 0.7508], ["O", 0.2555, 0.0812, 0.9224], ["N", 0.0726, 0.8042, 0.9627], ["O", 0.058, 0.0782, 0.7692], ["O", 0.1454, 0.6763, 0.9155], ["O", 0.0963, 0.3165, 0.9217], ["Pr", 0.052, 0.1513, 0.5805], ["Ba", 0.9162, 0.4012, 0.5845], ["O", 0.5806, 0.9138, 0.6213], ["Pr", 0.2608, 0.2372, 0.647], ["Pr", 0.9271, 0.5888, 0.9446], ["Pr", 0.2616, 0.0996, 0.8788], ["N", 0.9948, 0.1618, 0.9765], ["O", 0.9312, 0.6526, 0.8385], ["Pr", 0.8325, 0.9693, 0.8754], ["Pr", 0.3485, 0.7451, 0.8795], ["Ba", 0.4822, 0.3179, 0.939], ["Ba", 0.6652, 0.495, 0.641], ["N", 0.4754, 0.0227, 0.5636], ["O", 0.1235, 0.6773, 0.7911], ["O", 0.3544, 0.0578, 0.6116]]}, "structure_after_r2scan": {"lattice_angstrom": [[9.567, 5.524, 0.0], [-9.567, 5.524, 0.0], [0.0, 0.0, 53.341]], "sites_fractional": [["Ga", 0.0096, 0.526, 0.5277], ["Ga", 0.1464, 0.8161, 0.5268], ["Ga", 0.0082, 0.9971, 0.5278], ["Ga", 0.1591, 0.3416, 0.5302], ["Ga", 0.3422, 0.6761, 0.5287], ["Ga", 0.335, 0.186, 0.5271], ["Ga", 0.4885, 0.4738, 0.5267], ["Ga", 0.6718, 0.8255, 0.526], ["Ga", 0.4897, 0.0053, 0.5282], ["Ga", 0.6748, 0.3356, 0.5255], ["Ga", 0.8327, 0.6603, 0.5169], ["Ga", 0.8283, 0.1619, 0.5285], ["N", 0.1807, 0.6722, 0.5129], ["N", 0.3174, 0.9999, 0.5162], ["N", 0.1634, 0.175, 0.5153], ["N", 0.334, 0.5033, 0.5162], ["N", 0.508, 0.8403, 0.5159], ["N", 0.5081, 0.3275, 0.5114], ["N", 0.6583, 0.6522, 0.5141], ["N", 0.8378, 0.9985, 0.5154], ["N", 0.6647, 0.1629, 0.5148], ["N", 0.8377, 0.4977, 0.5118], ["N", 0.9957, 0.832, 0.5117], ["N", 0.9921, 0.3398, 0.5166], ["Ga", 0.1689, 0.6671, 0.4771], ["Ga", 0.331, 0.0005, 0.4787], ["Ga", 0.1665, 0.1687, 0.4784], ["Ga", 0.3321, 0.5005, 0.4787], ["Ga", 0.5001, 0.8345, 0.4785], ["Ga", 0.501, 0.3324, 0.4762], ["Ga", 0.6627, 0.6645, 0.4766], ["Ga", 0.8348, 0.001, 0.4783], ["Ga", 0.6664, 0.1654, 0.4781], ["Ga", 0.8338, 0.4965, 0.4757], ["Ga", 0.0025, 0.8363, 0.4758], ["Ga", 0.9988, 0.3342, 0.4791], ["N", 0.0, 0.5, 0.4653], ["N", 0.1667, 0.8333, 0.4653], ["N", 0.0, 0.0, 0.4653], ["N", 0.1667, 0.3333, 0.4653], ["N", 0.3333, 0.6667, 0.4653], ["N", 0.3333, 0.1667, 0.4653], ["N", 0.5, 0.5, 0.4653], ["N", 0.6667, 0.8333, 0.4653], ["N", 0.5, 0.0, 0.4653], ["N", 0.6667, 0.3333, 0.4653], ["N", 0.8333, 0.6667, 0.4653], ["N", 0.8333, 0.1667, 0.4653], ["Ga", 0.0, 0.5, 0.4286], ["Ga", 0.1667, 0.8333, 0.4286], ["Ga", 0.0, 0.0, 0.4286], ["Ga", 0.1667, 0.3333, 0.4286], ["Ga", 0.3333, 0.6667, 0.4286], ["Ga", 0.3333, 0.1667, 0.4286], ["Ga", 0.5, 0.5, 0.4286], ["Ga", 0.6667, 0.8333, 0.4286], ["Ga", 0.5, 0.0, 0.4286], ["Ga", 0.6667, 0.3333, 0.4286], ["Ga", 0.8333, 0.6667, 0.4286], ["Ga", 0.8333, 0.1667, 0.4286], ["N", 0.1667, 0.6667, 0.4166], ["N", 0.3333, 1.0, 0.4166], ["N", 0.1667, 0.1667, 0.4166], ["N", 0.3333, 0.5, 0.4166], ["N", 0.5, 0.8333, 0.4166], ["N", 0.5, 0.3333, 0.4166], ["N", 0.6667, 0.6667, 0.4166], ["N", 0.8333, 1.0, 0.4166], ["N", 0.6667, 0.1667, 0.4166], ["N", 0.8333, 0.5, 0.4166], ["N", 0.0, 0.8333, 0.4166], ["N", 1.0, 0.3333, 0.4166], ["Ga", 0.1667, 0.6667, 0.3799], ["Ga", 0.3333, 1.0, 0.3799], ["Ga", 0.1667, 0.1667, 0.3799], ["Ga", 0.3333, 0.5, 0.3799], ["Ga", 0.5, 0.8333, 0.3799], ["Ga", 0.5, 0.3333, 0.3799], ["Ga", 0.6667, 0.6667, 0.3799], ["Ga", 0.8333, 1.0, 0.3799], ["Ga", 0.6667, 0.1667, 0.3799], ["Ga", 0.8333, 0.5, 0.3799], ["Ga", 0.0, 0.8333, 0.3799], ["Ga", 1.0, 0.3333, 0.3799], ["N", 0.0, 0.5, 0.3679], ["N", 0.1667, 0.8333, 0.3679], ["N", 0.0, 0.0, 0.3679], ["N", 0.1667, 0.3333, 0.3679], ["N", 0.3333, 0.6667, 0.3679], ["N", 0.3333, 0.1667, 0.3679], ["N", 0.5, 0.5, 0.3679], ["N", 0.6667, 0.8333, 0.3679], ["N", 0.5, 0.0, 0.3679], ["N", 0.6667, 0.3333, 0.3679], ["N", 0.8333, 0.6667, 0.3679], ["N", 0.8333, 0.1667, 0.3679], ["Ga", 0.0, 0.5, 0.3312], ["Ga", 0.1667, 0.8333, 0.3312], ["Ga", 0.0, 0.0, 0.3312], ["Ga", 0.1667, 0.3333, 0.3312], ["Ga", 0.3333, 0.6667, 0.3312], ["Ga", 0.3333, 0.1667, 0.3312], ["Ga", 0.5, 0.5, 0.3312], ["Ga", 0.6667, 0.8333, 0.3312], ["Ga", 0.5, 0.0, 0.3312], ["Ga", 0.6667, 0.3333, 0.3312], ["Ga", 0.8333, 0.6667, 0.3312], ["Ga", 0.8333, 0.1667, 0.3312], ["N", 0.1667, 0.6667, 0.3192], ["N", 0.3333, 1.0, 0.3192], ["N", 0.1667, 0.1667, 0.3192], ["N", 0.3333, 0.5, 0.3192], ["N", 0.5, 0.8333, 0.3192], ["N", 0.5, 0.3333, 0.3192], ["N", 0.6667, 0.6667, 0.3192], ["N", 0.8333, 1.0, 0.3192], ["N", 0.6667, 0.1667, 0.3192], ["N", 0.8333, 0.5, 0.3192], ["N", 0.0, 0.8333, 0.3192], ["N", 1.0, 0.3333, 0.3192], ["H", 0.3333, 1.0, 0.3001], ["H", 0.1667, 0.1667, 0.3001], ["H", 0.3333, 0.5, 0.3001], ["H", 0.5, 0.8333, 0.3001], ["H", 0.6667, 0.6667, 0.3001], ["H", 0.6667, 0.1667, 0.3001], ["H", 0.8333, 0.5, 0.3001], ["H", 0.0, 0.8333, 0.3001], ["H", 1.0, 0.3333, 0.3001], ["Ga", 0.0135, 0.4979, 0.9977], ["Ga", 0.1447, 0.8249, 0.9965], ["Ga", 0.997, 0.0187, 0.0015], ["Ga", 0.1549, 0.3226, 0.9965], ["Ga", 0.3389, 0.6873, 0.9984], ["Ga", 0.3372, 0.1663, 0.0063], ["Ga", 0.4753, 0.4887, 0.9954], ["Ga", 0.6724, 0.8308, 0.9993], ["Ga", 0.49, 0.9742, 0.9966], ["Ga", 0.6772, 0.3335, 0.996], ["Ga", 0.8363, 0.6722, 0.0033], ["Ga", 0.8496, 0.1614, 0.0015], ["N", 0.1661, 0.6735, 0.0112], ["N", 0.3285, 0.9922, 0.0094], ["N", 0.1748, 0.1716, 0.0133], ["N", 0.321, 0.5046, 0.0106], ["N", 0.5093, 0.8309, 0.0137], ["N", 0.5078, 0.3345, 0.01], ["N", 0.6576, 0.6539, 0.0099], ["N", 0.8265, 0.9918, 0.0153], ["N", 0.6668, 0.1578, 0.0075], ["N", 0.8406, 0.5029, 0.0099], ["N", 0.9957, 0.8451, 0.0128], ["N", 0.001, 0.3352, 0.0139], ["Ga", 0.1669, 0.6669, 0.0477], ["Ga", 0.3325, 0.9962, 0.0481], ["Ga", 0.1662, 0.1683, 0.0496], ["Ga", 0.3305, 0.5011, 0.0471], ["Ga", 0.5012, 0.8324, 0.049], ["Ga", 0.5039, 0.337, 0.048], ["Ga", 0.6638, 0.6651, 0.0478], ["Ga", 0.8317, 0.9984, 0.0502], ["Ga", 0.6664, 0.1644, 0.0468], ["Ga", 0.8353, 0.4994, 0.0478], ["Ga", 0.0008, 0.8359, 0.049], ["Ga", 0.0012, 0.3346, 0.0491], ["N", 0.0, 0.5, 0.0607], ["N", 0.1667, 0.8333, 0.0607], ["N", 0.0, 0.0, 0.0607], ["N", 0.1667, 0.3333, 0.0607], ["N", 0.3333, 0.6667, 0.0607], ["N", 0.3333, 0.1667, 0.0607], ["N", 0.5, 0.5, 0.0607], ["N", 0.6667, 0.8333, 0.0607], ["N", 0.5, 0.0, 0.0607], ["N", 0.6667, 0.3333, 0.0607], ["N", 0.8333, 0.6667, 0.0607], ["N", 0.8333, 0.1667, 0.0607], ["Ga", 0.0, 0.5, 0.0974], ["Ga", 0.1667, 0.8333, 0.0974], ["Ga", 0.0, 0.0, 0.0974], ["Ga", 0.1667, 0.3333, 0.0974], ["Ga", 0.3333, 0.6667, 0.0974], ["Ga", 0.3333, 0.1667, 0.0974], ["Ga", 0.5, 0.5, 0.0974], ["Ga", 0.6667, 0.8333, 0.0974], ["Ga", 0.5, 0.0, 0.0974], ["Ga", 0.6667, 0.3333, 0.0974], ["Ga", 0.8333, 0.6667, 0.0974], ["Ga", 0.8333, 0.1667, 0.0974], ["N", 0.1667, 0.6667, 0.1094], ["N", 0.3333, 1.0, 0.1094], ["N", 0.1667, 0.1667, 0.1094], ["N", 0.3333, 0.5, 0.1094], ["N", 0.5, 0.8333, 0.1094], ["N", 0.5, 0.3333, 0.1094], ["N", 0.6667, 0.6667, 0.1094], ["N", 0.8333, 1.0, 0.1094], ["N", 0.6667, 0.1667, 0.1094], ["N", 0.8333, 0.5, 0.1094], ["N", 0.0, 0.8333, 0.1094], ["N", 1.0, 0.3333, 0.1094], ["Ga", 0.1667, 0.6667, 0.1461], ["Ga", 0.3333, 1.0, 0.1461], ["Ga", 0.1667, 0.1667, 0.1461], ["Ga", 0.3333, 0.5, 0.1461], ["Ga", 0.5, 0.8333, 0.1461], ["Ga", 0.5, 0.3333, 0.1461], ["Ga", 0.6667, 0.6667, 0.1461], ["Ga", 0.8333, 1.0, 0.1461], ["Ga", 0.6667, 0.1667, 0.1461], ["Ga", 0.8333, 0.5, 0.1461], ["Ga", 0.0, 0.8333, 0.1461], ["Ga", 1.0, 0.3333, 0.1461], ["N", 0.0, 0.5, 0.1581], ["N", 0.1667, 0.8333, 0.1581], ["N", 0.0, 0.0, 0.1581], ["N", 0.1667, 0.3333, 0.1581], ["N", 0.3333, 0.6667, 0.1581], ["N", 0.3333, 0.1667, 0.1581], ["N", 0.5, 0.5, 0.1581], ["N", 0.6667, 0.8333, 0.1581], ["N", 0.5, 0.0, 0.1581], ["N", 0.6667, 0.3333, 0.1581], ["N", 0.8333, 0.6667, 0.1581], ["N", 0.8333, 0.1667, 0.1581], ["Ga", 0.0, 0.5, 0.1948], ["Ga", 0.1667, 0.8333, 0.1948], ["Ga", 0.0, 0.0, 0.1948], ["Ga", 0.1667, 0.3333, 0.1948], ["Ga", 0.3333, 0.6667, 0.1948], ["Ga", 0.3333, 0.1667, 0.1948], ["Ga", 0.5, 0.5, 0.1948], ["Ga", 0.6667, 0.8333, 0.1948], ["Ga", 0.5, 0.0, 0.1948], ["Ga", 0.6667, 0.3333, 0.1948], ["Ga", 0.8333, 0.6667, 0.1948], ["Ga", 0.8333, 0.1667, 0.1948], ["N", 0.1667, 0.6667, 0.2068], ["N", 0.3333, 1.0, 0.2068], ["N", 0.1667, 0.1667, 0.2068], ["N", 0.3333, 0.5, 0.2068], ["N", 0.5, 0.8333, 0.2068], ["N", 0.5, 0.3333, 0.2068], ["N", 0.6667, 0.6667, 0.2068], ["N", 0.8333, 1.0, 0.2068], ["N", 0.6667, 0.1667, 0.2068], ["N", 0.8333, 0.5, 0.2068], ["N", 0.0, 0.8333, 0.2068], ["N", 1.0, 0.3333, 0.2068], ["H", 0.3333, 1.0, 0.2259], ["H", 0.1667, 0.1667, 0.2259], ["H", 0.3333, 0.5, 0.2259], ["H", 0.5, 0.8333, 0.2259], ["H", 0.6667, 0.6667, 0.2259], ["H", 0.6667, 0.1667, 0.2259], ["H", 0.8333, 0.5, 0.2259], ["H", 0.0, 0.8333, 0.2259], ["H", 1.0, 0.3333, 0.2259], ["Pr", 0.4788, 0.2484, 0.7066], ["Ba", 0.9277, 0.4172, 0.8172], ["N", 0.1098, 0.3328, 0.8034], ["N", 0.4035, 0.8339, 0.9679], ["Pr", 0.5886, 0.5693, 0.8851], ["O", 0.7083, 0.3677, 0.5594], ["Pr", 0.6297, 0.9414, 0.8252], ["O", 0.0364, 0.7603, 0.7314], ["O", 0.3747, 0.442, 0.6234], ["O", 0.8534, 0.3544, 0.9038], ["Ba", 0.5047, 0.2599, 0.8243], ["O", 0.9482, 0.391, 0.7453], ["N", 0.0343, 0.9623, 0.5623], ["Pr", 0.701, 0.1989, 0.7539], ["O", 0.8043, 0.6371, 0.9061], ["Pr", 0.8879, 0.2521, 0.9435], ["O", 0.7041, 0.108, 0.6698], ["N", 0.0332, 0.6718, 0.5549], ["O", 0.1249, 0.5312, 0.8628], ["Pr", 0.8047, 0.9317, 0.7666], ["Pr", 0.8628, 0.7454, 0.5742], ["O", 0.8143, 0.0852, 0.7319], ["Pr", 0.0184, 0.3084, 0.8801], ["Pr", 0.0353, 0.0734, 0.7066], ["Ba", 0.8128, 0.9639, 0.6464], ["O", 0.7619, 0.696, 0.7692], ["Pr", 0.7546, 0.6814, 0.8192], ["Ba", 0.2402, 0.874, 0.7022], ["O", 0.6592, 0.2901, 0.6157], ["N", 0.0392, 0.4717, 0.9631], ["O", 0.0311, 0.1403, 0.6244], ["O", 0.7823, 0.0292, 0.9158], ["Pr", 0.4964, 0.2215, 0.5816], ["Pr", 0.0984, 0.3138, 0.7604], ["O", 0.8027, 0.8924, 0.6922], ["N", 0.4953, 0.2777, 0.8767], ["O", 0.5274, 0.4937, 0.8115], ["O", 0.7216, 0.8504, 0.9661], ["Ba", 0.2003, 0.973, 0.763], ["O", 0.1775, 0.844, 0.8719], ["O", 0.4619, 0.9464, 0.9076], ["O", 0.3929, 0.7375, 0.6882], ["N", 0.4457, 0.6411, 0.9079], ["O", 0.8105, 0.1288, 0.5641], ["Ba", 0.5444, 0.4596, 0.7647], ["Ba", 0.7857, 0.6594, 0.7057], ["O", 0.7234, 0.3724, 0.7865], ["Pr", 0.2517, 0.5049, 0.9398], ["O", 0.8339, 0.922, 0.8106], ["Ba", 0.8888, 0.3455, 0.6943], ["Pr", 0.5988, 0.9213, 0.5787], ["Pr", 0.6343, 0.1696, 0.889], ["O", 0.6836, 0.7864, 0.5602], ["O", 0.7052, 0.3494, 0.9611], ["Pr", 0.9735, 0.6233, 0.881], ["Pr", 0.3536, 0.4876, 0.5803], ["O", 0.6943, 0.4035, 0.729], ["Pr", 0.0659, 0.1114, 0.8193], ["Ba", 0.3572, 0.6688, 0.6409], ["N", 0.655, 0.744, 0.8542], ["Pr", 0.1772, 0.8146, 0.827], ["N", 0.1325, 0.3603, 0.5655], ["Ba", 0.331, 0.5456, 0.8201], ["Ba", 0.9812, 0.9824, 0.9399], ["O", 0.8504, 0.7405, 0.6171], ["Pr", 0.2466, 0.838, 0.5841], ["Pr", 0.5747, 0.844, 0.9351], ["O", 0.0959, 0.9767, 0.6688], ["O", 0.5207, 0.4886, 0.6913], ["Pr", 0.9158, 0.5755, 0.7595], ["N", 0.405, 0.3407, 0.5559], ["N", 0.7459, 0.1121, 0.8569], ["O", 0.6689, 0.0224, 0.7842], ["O", 0.2507, 0.1025, 0.7204], ["N", 0.0577, 0.1175, 0.8657], ["N", 0.141, 0.2919, 0.6854], ["Pr", 0.0229, 0.771, 0.6439], ["O", 0.8835, 0.5868, 0.6684], ["O", 0.3876, 0.8069, 0.8365], ["Pr", 0.3343, 0.5034, 0.7032], ["O", 0.365, 0.7036, 0.5648], ["O", 0.4507, 0.2169, 0.6632], ["N", 0.5184, 0.069, 0.7235], ["O", 0.1691, 0.7117, 0.6218], ["Pr", 0.2615, 0.8761, 0.9375], ["Pr", 0.6211, 0.9536, 0.7025], ["N", 0.2391, 0.0433, 0.8157], ["N", 0.3781, 0.4271, 0.9644], ["Pr", 0.5337, 0.097, 0.6393], ["O", 0.3222, 0.4558, 0.7448], ["O", 0.2452, 0.0697, 0.9234], ["N", 0.0537, 0.7903, 0.9641], ["O", 0.0394, 0.0754, 0.763], ["O", 0.1359, 0.6689, 0.9159], ["O", 0.0862, 0.3074, 0.9202], ["Pr", 0.0139, 0.1386, 0.5823], ["Ba", 0.9017, 0.4014, 0.5862], ["O", 0.5588, 0.8992, 0.6211], ["Pr", 0.2247, 0.2163, 0.6498], ["Pr", 0.919, 0.5768, 0.944], ["Pr", 0.2484, 0.0861, 0.8796], ["N", 0.9886, 0.156, 0.9758], ["O", 0.917, 0.6411, 0.8399], ["Pr", 0.8178, 0.959, 0.8758], ["Pr", 0.3358, 0.7427, 0.8807], ["Ba", 0.4722, 0.3053, 0.9375], ["Ba", 0.6234, 0.4752, 0.6441], ["N", 0.4645, 0.0131, 0.5632], ["O", 0.0724, 0.6661, 0.7918], ["O", 0.3437, 0.04, 0.6108]]}, "definitions": "The barrier for holes is the channel's valence edge less the insulator's, and that for electrons is the insulator's conduction edge less the channel's. By our own rule, the glass's valence edge passes over one filled level for every 20 anions, which in oxides usually puts it 0.2 to 0.7 eV under the highest, and with nitrogen can put it further. Its conduction edge passes over up to as many empty levels that are spread over fewer than ten atoms.", "run_times": ["r²SCAN and HSE06 on the channel's crystal in our DFT code (4 atoms): 11 s on 16 vCPUs (Intel Xeon).", "melt, quench and vibrations of the glass with PET-MAD, 6 runs (87 atoms): 2,075 to 2,627 s each on 4 vCPUs (AMD EPYC).", "r²SCAN relaxation of the glass in our DFT code, 6 runs (87 atoms): 172 to 889 s each on 16 vCPUs (AMD EPYC).", "levels of the glass in our DFT code, once with HSE06 and twice with dielectric-dependent PBE0, 6 runs (87 atoms): 322 to 869 s each on 16 vCPUs (AMD EPYC, Intel Xeon).", "melt and quench of the insulator on the channel with PET-MAD, 10 runs (278 atoms): 1,157 to 2,460 s each on 16 vCPUs (AMD EPYC).", "r²SCAN relaxation of the stack in our DFT code, 10 runs (368 atoms): 766 to 3,175 s each on 16 vCPUs (AMD EPYC, Intel Xeon)."]}